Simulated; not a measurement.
{"formula": "Fe2As", "space_group": "P4/nmm", "property": "sound speeds, the Debye temperature, and rough estimates of the thermal conductivity", "method": {"name": "Christoffel's equation for sound, starting from the crystal as relaxed in r²SCAN", "program": "VASP 6.6.1", "run_in": "r²SCAN", "by_quantity": ["Debye temperature, longitudinal speed of sound, transverse speed of sound: r²SCAN, from the elastic constants"], "in_general": "The elastic constants, from strained cells in the ground state's own method, give the speeds and the Debye temperature. Cahill's model gives the conductivity of a glass, and Slack's formula a rough one for the crystal, with no scattering calculated and the anharmonicity guessed from Poisson's ratio. In our test on 51 measured crystals, with r²SCAN's elastic constants, Slack's was typically off by a factor of 2.6, either way. The ground state's own program gives the stresses. Our own scripts fit the elastic constants to them, and apply the published formulas."}, "values": {"longitudinal_sound_speed_of_a_polycrystal_in_km/s": 4.6, "shear_sound_speed_of_a_polycrystal_in_km/s": 2.08, "Debye_mean_of_the_sound_speeds_in_km/s": 2.33, "highest_sound_speed_in_any_direction_in_km/s": 5.24, "lowest_sound_speed_in_any_direction_in_km/s": 1.76, "acoustic_impedance_of_a_polycrystal_in_MRayl": 33.9, "Debye_temperature_from_the_elastic_constants_in_K": 288, "least_lattice_thermal_conductivity_at_300_K_by_Cahill's_model_in_W/(m_K)": 0.77, "lattice_thermal_conductivity_at_300_K_by_Slack's_formula_in_W/(m_K)": null}, "structure": {"origin_choice": 2, "cell": {"a": 3.815, "c": 5.772}, "sites": [["Fe", "2a", 0.75, 0.25, 0], ["Fe", "2c", 0.25, 0.25, 0.2786], ["As", "2c", 0.25, 0.25, 0.7167]], "relaxed_in": "r²SCAN", "starting_structure": "a measured one from the Crystallography Open Database"}, "notes_on_the_results": {"notes": ["Sound, from the elastic constants by VASP's r²SCAN: in a polycrystal 4.60 km/s lengthwise and 2.08 in shear, from a bulk modulus of 114 GPa, a shear modulus of 31.9 GPa and a density of 7.38 g/cm³. Its acoustic impedance is 33.9 MRayl.", "The three waves' speeds in km/s are 4.22, 2.42 and 2.12 along a; 5.24, 2.12 and 2.12 along c. Over all directions they range from 1.76 to 5.24.", "Debye temperature: 288 K, from a mean speed of 2.33 km/s, which is over the single crystal's directions and weights the slowest waves most.", "Cahill's model gives 0.77 W/(m K) at 300 K for the conductivity that its lattice would have as a glass, which is roughly the least that it could have.", "In r²SCAN it is a metal, whose electrons carry and scatter heat, so Slack's estimate is left out."]}, "run_times": {"this_calculation": ["The learned potential PET-OMat, finite-difference Hessian to precondition DFT's relaxation, 5 runs (6 atoms): 9 to 10 s each on 4 vCPUs (Intel Xeon), summing to 47 s.", "VASP, r²SCAN relaxation in a fixed cell for the elastic constants, 5 runs (6 atoms, 3,888 k-points, spin-polarised): from 26 min (3 steps) to 2.3 h (5 steps) on 32 vCPUs, summing to 6.5 h.", "Together these used 208 vCPU-hours."]}}